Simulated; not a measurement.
{"formula": "GdICl2", "space_group": "C2/m", "property": "Bader charges", "method": {"name": "r²SCAN+rVV10, with Bader's analysis of the density", "program": "our DFT code", "known_error": "In our tests on over 100 crystals, our DFT code's and VASP's mean charges of an element differed by 0.01 e in the median, and by about 0.3 e at most, in perchlorates, where our DFT code's match a calculation with all the electrons."}, "notes": ["A Bader charge is not an oxidation state: in a salt it's usually smaller, and in an alloy it also counts how the atoms share the space.", "Our own script averages the atoms' charges, and gives any maximum of the density on a bond between two like atoms of a non-metal or metalloid to those atoms.", "The values leave out spin–orbit coupling.", "The remaining notes are on the crystal's structure and ground state.", "The gap of a halide in r²SCAN+rVV10 is typically 25 to 35% too narrow, by our tests.", "With spin–orbit coupling a gap in r²SCAN+rVV10 is usually too narrow, so it needn't be nearer the real one than the gap without.", "r²SCAN+rVV10 can choose the wrong magnetic order, or give one to a crystal that really has none."], "structure": {"cell": {"a": 6.818, "b": 13.077, "c": 6.456, "beta": 101.95}, "sites": [["Gd", "4g", 0, 0.168, 0], ["I", "4i", 0.2255, 0, 0.2804], ["Cl", "8j", 0.2755, 0.1896, 0.7638]], "relaxed_in": "r²SCAN+rVV10", "starting_structure": "a calculated one from the Open Quantum Materials Database"}, "values": {"mean_charges_e": {"Gd": 2.03, "I": -0.61, "Cl": -0.71}, "mean_basin_volumes_Å3": {"Gd": 16.9, "I": 52.7, "Cl": 34.2}}, "ground_state": {"method": "r²SCAN+rVV10", "program": "our DFT code", "energy_above_hull_meV_per_atom": 46, "magnetic_order": "antiferromagnetic"}, "notes_on_the_results": {"notes": ["The basins leave out 2% of the cell, where the density is under 0.001 electrons per bohr³."]}, "run_times": {"this_property": ["Our DFT code, r²SCAN+rVV10 single point with Bader charges (8 atoms, 135 k-points, spin-polarised): 72 s on 16 vCPUs (Intel Xeon)."]}}